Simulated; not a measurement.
{"formula": "Nb3WSe8", "space_group": "Cm", "property": "altermagnetism and spin splitting", "method": {"name": "r²SCAN+rVV10", "program": "dft", "known_error": "Its classing of a given order agreed with a second analysis for all 137 antiferromagnets in our tests, so it is as sure as the calculated order and structure."}, "notes": ["The values leave out spin–orbit coupling.", "The remaining notes are on the crystal's structure and ground state.", "r²SCAN+rVV10 can give a metal moments that are too large, or that the real one lacks, and can choose the wrong order."], "caution": "The crystal's structure or ground state is in some doubt; see the notes after the results.", "structure": {"cell": {"a": 25.885, "b": 3.423, "c": 5.935, "beta": 94.3}, "sites": [["Nb", "2a", 0, 0, 0], ["Nb", "2a", 0.2501, 0, 0.7396], ["Nb", "2a", 0.4998, 0, 0.5026], ["W", "2a", 0.7502, 0, 0.2614], ["Se", "2a", 0.0649, 0, 0.3554], ["Se", "2a", 0.1878, 0, 0.0678], ["Se", "2a", 0.3126, 0, 0.1087], ["Se", "2a", 0.4346, 0, 0.8126], ["Se", "2a", 0.5656, 0, 0.8553], ["Se", "2a", 0.6848, 0, 0.5579], ["Se", "2a", 0.8157, 0, 0.6009], ["Se", "2a", 0.9351, 0, 0.3126]], "relaxed_in": "r²SCAN+rVV10", "starting_structure": "a calculated one from the Alexandria database"}, "values": {"is_altermagnet": false, "largest_spin_moment_within_a_sphere_μB": 0.5}, "ground_state": {"method": "r²SCAN+rVV10", "program": "dft", "energy_above_hull_meV_per_atom": 12, "magnetic_order": "antiferromagnetic"}, "notes_on_the_results": {"notes": ["In the calculated order, spins are parallel out to 3.42 Å, and opposed in all of the Nb1–Nb1 pairs at 5.93 Å and in 2/3 at 6.85 Å. That leaves out the Nb atoms with smaller moments. An element's sites are numbered as they come in the structure. The real crystal's pattern can be another.", "It isn't an altermagnet, since a translation takes one spin's atoms to the other's, which makes the two spins' bands the same at every k-point. None of the orders that were searched is one.", "The remaining notes are on the crystal's structure and ground state.", "The ground state's bands, in r²SCAN+rVV10, touch or overlap only slightly, and that functional can close a real gap."]}}